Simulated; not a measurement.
{"formula": "YAgTeSe", "space_group": "Cmm2", "property": "effective masses", "method": {"name": "r²SCAN+rVV10 without spin–orbit coupling or phonons, as the bare bands' conductivity masses, averaged over each edge's carriers at 300 K", "program": "The DFT code and BoltzTraP2 26.3.1", "known_error": "In our tests against HSE06 with spin–orbit coupling, r²SCAN's mean masses were 8% off for the electrons of 12 semiconductors and 13% off for the holes of nine, which were mostly too light."}, "notes": ["A carrier's mass is the harmonic mean over directions.", "The distance to the next band is the least at one k-point, among the states within 0.1 eV of the edge.", "The remaining notes are on the crystal's structure and ground state.", "r²SCAN+rVV10 puts Cu's and Ag's filled d levels too high, so such a compound's gap is typically 0.6 to 1.1 eV too narrow, and can close."], "structure": {"cell": {"a": 9.398, "b": 10.317, "c": 4.388}, "sites": [["Ag", "4c", 0.25, 0.25, 0], ["Y", "2a", 0, 0, 0.1556], ["Y", "2b", 0, 0.5, 0.7437], ["Te", "4e", 0, 0.2069, 0.6622], ["Se", "4d", 0.3002, 0, 0.2307]], "relaxed_in": "r²SCAN+rVV10", "starting_structure": "a calculated one from the Open Quantum Materials Database"}, "values": {"electron_mass_mₑ": 0.49, "electron_masses_by_direction_mₑ": {"along c": 0.25, "along b": 0.55, "along a": 2.6}, "electron_density_of_states_mass_mₑ": 0.64, "effective_density_of_conduction_states_at_300_K_per_cm3": 1.3e+19, "conduction_bottom_at": "Γ", "distance_to_the_next_conduction_band_eV": 0.55, "hole_mass_mₑ": 0.49, "hole_masses_by_direction_mₑ": {"along b": 0.36, "along c": 0.5, "along a": 0.74}, "hole_density_of_states_mass_mₑ": 0.5, "effective_density_of_valence_states_at_300_K_per_cm3": 8.8e+18, "valence_top_at": "Γ", "distance_to_the_next_valence_band_eV": 0.39}, "ground_state": {"method": "r²SCAN+rVV10", "program": "dft", "energy_above_hull_meV_per_atom": 48, "magnetic_order": "none"}, "run_times": {"this_property": ["r²SCAN+rVV10 single point with band energies (8 atoms, 120 k-points, bands at 52 k-points): 21 s on 4 vCPUs (AMD EPYC).", "r²SCAN+rVV10 single point with band energies, 5 runs (8 atoms, 120 k-points): from 15 s (bands at 251 k-points) to 30 s (bands at 320 k-points) on 16 vCPUs (AMD EPYC), summing to 96 s.", "BoltzTraP2, band interpolation and Boltzmann transport (8 atoms, 3 bands, 759 irreducible k-points): 22 s on 4 vCPUs (AMD EPYC).", "Together these used 28 vCPU-minutes."]}}